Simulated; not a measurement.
{"material": "amorphous Nb₆₃Zr₂₂Ti₁₀Si₅ oxide", "family": "optical oxide films and glasses", "design": {"base": "Nb", "second": "Zr", "second_percent": 22, "third": "Ti", "third_percent": 10, "fourth": "Si", "fourth_percent": 5}, "nominal_atomic_percent": {"Nb": 19.0, "O": 69.83, "Si": 1.51, "Ti": 3.02, "Zr": 6.64}, "method": "One cell of this glass, which learned potentials quenched from the melt and DFT then relaxed. One cell's values scatter about the glass's. Springs kept the hot anions from pairing. So fast a quench leaves more disorder than a real glass has, and the composition may really crystallise or unmix. VASP then calculated the cells in r²SCAN+rVV10 at one k-point, without spin. A cell counts as relaxed if no force is over 0.15 eV/Å. A learned potential proposes how the ions follow a strain or a field, and directions in which it slides are pinned. That can leave one cell's modulus a fifth too high. The moduli are Voigt's averages, an upper bound. Neighbours are counted within 1.32 times the cation's usual distance to its three nearest anions, and their means are over the cations. The mean bond length averages each kind of bond's median. The formation energy is from the elements' crystals and molecules, whose runs had their own cutoff and k-meshes, with no correction. The electrons' responses are plain r²SCAN's. The spectrum is of independent electrons on a finer mesh, with the empty bands raised by HSE06's shift. Tauc's line is fitted where α is 30,000 to 200,000 per cm, and no gap is given where it ends well below the cells' lowest transitions. The index is at 633 nm, from ε∞ in a finite field, with that spectrum's dispersion.", "check_against_measurements": {"summary": "Against measurements on dense films and bulk glasses of oxides and oxynitrides, this method's mean error, and its root-mean-square error in a change, were: density 1% low and 5% (45 cases); Young's modulus 18% low and 21% (29 cases); index 1% high and 3% (34 cases); dielectric constant κ 3% low and 37% (76 cases); Tauc gap 13% low and 23% (31 cases, and 1 with no value). Over amorphous materials of all sorts, they were 1% high and 2% for 50 bond lengths, and 1% high and 13% for 53 coordination numbers. No formation energy or thermal conductivity was compared.", "properties": {"density": {"bar": "met", "least_change_taken_as_resolved": "12%"}, "Young's modulus": {"bar": "missed, with an error in a change of 21% (23% among films), against a bar of 11% and 64% for predicting no change", "least_change_taken_as_resolved": "26%"}, "refractive index": {"bar": "missed, with an error in a change of 4.1% among films, against a bar of 3.5% and 19% for predicting no change", "least_change_taken_as_resolved": "7%"}, "dielectric constant κ": {"bar": "missed, with an error in a change of 37% (45% among films), against a bar of 15% and 90% for predicting no change", "least_change_taken_as_resolved": "57%"}, "Tauc gap": {"bar": "missed, with an error in a change of 23%, against a bar of 9% and 39% for predicting no change", "least_change_taken_as_resolved": "26%"}, "mean bond length": {"bar": "missed, with an error in a change of 2.7% among films, against a bar of 2% and 22% for predicting no change", "least_change_taken_as_resolved": "4%"}, "mean coordination number": {"bar": "missed, with an error in a change of 13% (15% among films), against a bar of 10% and 69% for predicting no change", "least_change_taken_as_resolved": "17%"}}}, "atoms_in_the_cell": {"Nb": 18, "O": 67, "Si": 2, "Ti": 3, "Zr": 6}, "density_g_per_cm3": 4.262, "youngs_modulus_gpa": 88.963, "mean_coordination": 5.483, "mean_bond_length_angstrom": 1.963, "formation_energy_ev_per_atom": -3.046, "static_dielectric_constant": 21.443, "refractive_index": 2.128, "tauc_gap_ev": 4.185, "bulk_modulus_gpa": 58.682, "shear_modulus_gpa": 35.661, "electronic_dielectric_constant": 4.31, "hse06_gap_between_levels_at_gamma_ev": 4.182, "failures": [], "structure_from_the_learned_potential": {"cubic_cell_side_angstrom": 11.12, "positions_angstrom": {"Nb": [[5.289, 7.85, 8.338], [9.278, 7.39, 6.277], [4.956, 4.255, 9.192], [2.491, 6.236, 10.397], [8.177, 2.609, 7.291], [1.34, 9.849, 7.354], [9.139, 10.652, 8.733], [2.192, 0.189, 10.503], [0.476, 0.884, 4.546], [7.604, 5.808, 3.791], [3.851, 0.581, 6.041], [0.194, 8.591, 0.981], [9.31, 2.886, 2.115], [1.768, 3.176, 7.303], [2.313, 6.636, 6.517], [8.691, 7.273, 9.844], [5.055, 4.071, 5.984], [8.234, 10.793, 0.68]], "O": [[4.23, 2.485, 5.405], [9.217, 3.691, 6.335], [0.988, 8.058, 7.042], [10.211, 7.652, 10.922], [10.575, 2.501, 3.583], [6.287, 3.54, 7.458], [0.829, 1.229, 9.91], [9.663, 1.41, 8.004], [6.201, 5.975, 2.514], [10.323, 3.145, 0.62], [8.396, 7.331, 3.171], [7.451, 9.847, 2.201], [3.62, 6.582, 2.255], [8.484, 3.313, 9.296], [5.368, 8.188, 3.585], [0.712, 2.625, 5.698], [6.885, 7.434, 9.368], [1.734, 6.225, 8.815], [9.844, 9.753, 1.418], [8.451, 9.467, 10.203], [3.584, 9.972, 0.426], [4.674, 10.742, 2.627], [7.608, 9.895, 4.661], [3.705, 1.152, 9.92], [9.289, 0.718, 10.484], [5.441, 8.105, 0.998], [5.991, 5.121, 10.543], [1.407, 4.894, 6.352], [8.54, 5.614, 10.625], [7.676, 3.584, 1.321], [3.418, 4.608, 10.388], [10.858, 10.068, 8.52], [0.898, 5.121, 3.466], [2.219, 7.333, 4.847], [1.38, 6.795, 0.712], [1.967, 9.042, 2.315], [7.683, 6.664, 5.582], [8.496, 9.566, 7.317], [3.598, 7.655, 7.436], [5.021, 0.414, 7.469], [8.999, 4.518, 3.482], [5.998, 8.794, 7.013], [7.318, 0.483, 8.4], [5.324, 10.886, 5.037], [9.472, 7.043, 8.193], [5.27, 9.487, 9.646], [3.897, 5.49, 5.816], [10.329, 6.094, 5.601], [3.561, 3.727, 7.823], [9.944, 8.732, 5.261], [6.353, 4.473, 4.761], [10.457, 10.911, 3.666], [2.094, 0.719, 1.225], [10.964, 7.845, 2.77], [1.029, 9.725, 10.956], [2.43, 1.405, 7.164], [7.614, 1.432, 5.983], [5.963, 2.726, 9.899], [0.366, 11.073, 6.139], [5.236, 5.841, 8.185], [3.847, 7.578, 10.183], [8.695, 1.165, 1.92], [2.385, 10.118, 8.832], [0.573, 3.46, 8.638], [6.557, 0.217, 0.137], [2.864, 10.128, 6.124], [2.215, 0.504, 3.969]], "Si": [[4.56, 8.855, 10.994], [5.106, 7.171, 2.323]], "Ti": [[6.0, 9.877, 3.499], [7.446, 4.087, 10.731], [2.882, 10.605, 2.296]], "Zr": [[10.33, 2.407, 9.782], [5.59, 0.691, 9.565], [6.895, 10.664, 6.451], [10.891, 4.276, 4.822], [1.712, 6.86, 2.969], [9.232, 9.223, 3.417]]}}, "structure_relaxed_by_dft": {"cubic_cell_side_angstrom": 11.08, "positions_angstrom": {"Nb": [[5.264, 7.695, 8.209], [9.279, 7.44, 6.292], [4.963, 4.123, 9.192], [2.474, 6.171, 10.363], [8.09, 2.585, 7.261], [1.39, 9.866, 7.303], [9.122, 10.633, 8.704], [2.213, 0.213, 10.456], [0.523, 0.896, 4.498], [7.576, 5.829, 3.81], [3.837, 0.634, 5.961], [0.224, 8.543, 0.947], [9.244, 2.881, 2.135], [1.756, 3.133, 7.295], [2.156, 6.629, 6.538], [8.657, 7.297, 9.815], [4.975, 4.218, 6.078], [8.201, 10.739, 0.685]], "O": [[4.197, 2.554, 5.499], [9.139, 3.69, 6.324], [0.892, 8.085, 7.079], [10.273, 7.643, 10.759], [10.501, 2.48, 3.59], [6.234, 3.403, 7.492], [0.822, 1.234, 9.901], [9.618, 1.433, 8.0], [6.22, 5.932, 2.476], [10.276, 3.149, 0.649], [8.401, 7.316, 3.153], [7.435, 9.799, 2.205], [3.623, 6.548, 2.263], [8.453, 3.356, 9.296], [5.398, 8.119, 3.574], [0.726, 2.612, 5.664], [6.851, 7.342, 9.247], [1.702, 6.178, 8.777], [9.783, 9.663, 1.368], [8.4, 9.406, 10.157], [3.602, 9.921, 0.364], [4.7, 10.674, 2.579], [7.594, 9.848, 4.656], [3.699, 1.222, 9.849], [9.256, 0.705, 10.452], [5.44, 8.05, 0.959], [5.968, 5.152, 10.389], [1.331, 4.852, 6.37], [8.497, 5.683, 10.735], [7.616, 3.579, 1.331], [3.409, 4.558, 10.362], [10.838, 10.124, 8.476], [0.883, 5.079, 3.465], [2.071, 7.367, 4.871], [1.389, 6.748, 0.728], [2.007, 8.996, 2.298], [7.687, 6.753, 5.589], [8.463, 9.497, 7.311], [3.51, 7.583, 7.422], [4.991, 0.407, 7.416], [8.938, 4.503, 3.497], [5.919, 8.714, 6.912], [7.293, 0.494, 8.359], [5.304, 10.869, 4.989], [9.429, 6.959, 8.191], [5.267, 9.407, 9.533], [3.725, 5.512, 5.762], [10.308, 6.116, 5.603], [3.51, 3.721, 7.824], [9.966, 8.76, 5.244], [6.298, 4.633, 4.885], [10.517, 10.873, 3.555], [2.135, 0.723, 1.237], [10.955, 7.84, 2.757], [1.038, 9.726, 10.934], [2.379, 1.334, 7.151], [7.61, 1.39, 5.936], [5.943, 2.671, 9.931], [0.353, 11.025, 6.066], [5.258, 5.661, 7.91], [3.857, 7.481, 10.104], [8.642, 1.152, 1.916], [2.405, 10.086, 8.822], [0.574, 3.457, 8.64], [6.509, 0.145, 0.126], [2.877, 10.075, 6.088], [2.31, 0.528, 4.0]], "Si": [[4.564, 8.785, 10.888], [5.114, 7.126, 2.295]], "Ti": [[6.007, 9.82, 3.488], [7.47, 4.147, 10.712], [2.908, 10.558, 2.295]], "Zr": [[10.287, 2.426, 9.77], [5.547, 0.602, 9.505], [6.855, 10.599, 6.428], [10.816, 4.272, 4.843], [1.711, 6.82, 2.987], [9.248, 9.201, 3.409]]}}, "run_times": ["melt and quench on the learned potential PET-MAD-S 1.6 (with VASP's single points, to correct its pressure), 6 runs (96 to 103 atoms): 6,403 to 7,042 s each on 4 vCPUs (AMD EPYC).", "r²SCAN+rVV10 relaxation in VASP, 6 runs (96 to 103 atoms): 510 to 2,155 s each on 16 vCPUs (AMD EPYC, Intel Xeon).", "r²SCAN response to a field in VASP, 4 runs (96 to 103 atoms): 2,323 to 3,215 s each on 16 vCPUs (AMD EPYC, Intel Xeon).", "r²SCAN response to a field in VASP (again, by damped steps, as the Born charges had missed their sum rule), 2 runs (96 to 103 atoms): 2,869 to 7,979 s each on 16 vCPUs (AMD EPYC).", "r²SCAN+rVV10 force constants in VASP, 4 runs (96 to 103 atoms): 897 to 1,367 s each on 16 vCPUs (AMD EPYC, Intel Xeon).", "r²SCAN+rVV10 elastic constants in VASP, 6 runs (96 to 103 atoms): 717 to 1,650 s each on 16 vCPUs (AMD EPYC, Intel Xeon).", "HSE06 levels in VASP, 4 runs (96 to 103 atoms): 213 to 364 s each on 16 vCPUs (AMD EPYC, Intel Xeon).", "r²SCAN optical spectrum in VASP, 4 runs (96 to 103 atoms): 531 to 1,210 s each on 16 vCPUs (AMD EPYC, Intel Xeon)."]}